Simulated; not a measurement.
{"formula": "Eu2NiPdGa4", "space_group": "Amm2", "property": "magnetic ground state among collinear orders", "method": {"name": "r²SCAN", "program": "dft", "known_error": "On compounds whose moments are Eu's in our tests, it told rightly whether a magnet has a net moment or is an antiferromagnet in 40 of 65, gave a net moment to 25 of the 51 antiferromagnets, and gave moments to all 6 that have no magnetic order. Its competing phases and elements may have used any of our builds. Put on one zero, their energies agreed within 0.13 meV per atom in nine of ten, but about one magnetic run in fifty ended in another state."}, "notes": ["The moments are spins alone, and a site's is that within a sphere whose radius is about 0.4 of its atom's shortest bond.", "A label such as Eu1 counts that element's sites, in the structure's order.", "The polarisation is averaged over about 0.1 eV.", "Eu's filled 4f levels lie too high, and can add states of one spin at the Fermi level, so the polarisation may be far too large.", "r²SCAN puts Eu's filled 4f levels too high, which narrows the gap of a compound of divalent Eu or closes it, and its volume can be 5% too small.", "r²SCAN can choose the wrong magnetic order in a metal."], "caution": "Some of these results are doubtful; see the notes after them.", "structure": {"cell": {"a": 7.105, "b": 4.103, "c": 10.828}, "sites": [["Eu", "2a", 0, 0, 0], ["Eu", "2b", 0.5, 0, 0.1077], ["Ni", "2a", 0, 0, 0.2696], ["Pd", "2b", 0.5, 0, 0.8339], ["Ga", "4c", 0.1822, 0, 0.7172], ["Ga", "4c", 0.292, 0, 0.3844]], "relaxed_in": "r²SCAN", "starting_structure": "a calculated one from the Open Quantum Materials Database"}, "values": {"magnetic_order": "ferromagnetic", "kind_of_order_is_decided_in_this_method": true, "net_moment_μB_per_formula_unit": 14.16, "magnetisation_T": 1.05, "site_moments_μB": {"Eu1": 6.74, "Eu2": 6.78, "Ni": -0.05}, "spin_polarisation_at_fermi_level_percent": 43, "list_of_orders": [{"order": "parallel spins", "energy_meV_per_magnetic_atom": 0}, {"order": "spins opposed in none of the Eu1–Eu2 pairs at 3.73 Å, all of the Eu1–Eu1 pairs at 4.10 Å and all of the Eu2–Eu2 pairs at 4.10 Å", "energy_meV_per_magnetic_atom": 5.4}, {"order": "spins opposed in 1/4 of the Eu1–Eu2 pairs at 3.73 Å, all of the Eu1–Eu1 pairs at 4.10 Å and all of the Eu2–Eu2 pairs at 4.10 Å", "energy_meV_per_magnetic_atom": 8.8}, {"order": "spins opposed in all of the Eu1–Eu2 pairs at 3.73 Å, none of the Eu1–Eu1 pairs at 4.10 Å and none of the Eu2–Eu2 pairs at 4.10 Å", "energy_meV_per_magnetic_atom": 18.9}]}, "ground_state": {"method": "r²SCAN", "program": "dft", "energy_above_hull_meV_per_atom": 34}, "notes_on_the_results": {"notes": ["By their coarse meshes of k-points, the list's energies can be several meV off.", "This is the lowest state found from 17 collinear starts. The list's distances and energies, per Eu, are from rougher runs with fewer k-points, on the structure relaxed from parallel spins. With the full k-points, and relaxed only where that promised a gain, the best other state lies 4.3 meV per Eu higher. The list leaves out further states, from +10.2 up."]}}